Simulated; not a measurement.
{"formula": "ZnNiO2", "space_group": "R-3m", "property": "relaxed structure and formation energy", "method": {"name": "r²SCAN+U (U = 2.4 eV on Ni)", "program": "dft", "known_error": "On oxides and halides with a U in our tests, it missed measured formation enthalpies by 0.03 eV per atom and volumes by 1% on average. Its competing phases and elements may have used any of our builds. Put on one zero, their energies agreed within 0.13 meV per atom in nine of ten, but about one magnetic run in fifty ended in another state."}, "notes": ["A learned potential took the relaxation's first steps, and DFT finished it. No distortion of lower symmetry was looked for, except any that an order of spins or orbitals brings, so the crystal may be unstable against one.", "The hull is built from a list of measured and predicted phases of these elements, in the same method. Most of those were relaxed by a learned potential and then loosely by DFT, which in a few left the potential's cell as it was.", "The energies of the metals with a U, and of O₂, F₂ and Cl₂, each have a shift that is fitted to measured formation enthalpies.", "The formation energy is relative to hcp Zn, Ni's fitted energy and O₂'s fitted energy.", "The relaxed crystal is itself among the listed phases, one from the Materials Project.", "Its gap is called direct or indirect in the zone of the magnetic cell, which is twice as large as the crystal's primitive cell and folds its bands.", "In our tests on oxides of divalent Mn or Ni, the gap in r²SCAN with a U was mostly too narrow, by up to 1.8 eV.", "r²SCAN+U can choose the wrong magnetic order, or give one to a crystal that really has none."], "values": {"formation_energy_eV_per_atom": -1.411, "energy_above_hull_meV_per_atom": 61, "band_gap_eV": 2.27, "gap_is_direct": false, "least_direct_gap_eV": 2.34, "density_g_per_cm3": 6.86, "volume_Å3_per_atom": 9.45, "magnetic_order": "antiferromagnetic", "kind_of_order_is_decided_in_this_method": true, "net_moment_μB_per_formula_unit": 0.0, "dimensions_of_bonding": 3, "is_polar": false, "nearest_neighbours_Å": {"Ni–O": 2.1, "Zn–O": 2.12}, "neighbours": {"Zn": "6 O at 2.12 Å [ZnO₆ octahedron]", "Ni": "6 O at 2.10 Å [NiO₆ octahedron]", "O": "3 Ni at 2.10 Å and 3 Zn at 2.12 Å"}, "shortest_distances_of_other_pairs_Å": {"Zn–Ni": 2.99, "Zn–Zn": 2.99, "Ni–Ni": 2.99}, "lowest_mixture_of_other_formulas": [{"formula": "NiO", "space_group": "Fm-3m", "share_of_atoms": 0.5, "formation_energy_eV_per_atom": -1.234, "structure_is_from": "the Materials Project"}, {"formula": "ZnO", "space_group": "P6_3mc", "share_of_atoms": 0.5, "formation_energy_eV_per_atom": -1.71, "structure_is_from": "the Materials Project"}], "energy_above_that_mixture_meV_per_atom": 61}, "structure": {"cell": {"a": 2.991, "c": 14.633}, "sites": [["Zn", "3a", 0, 0, 0], ["Ni", "3b", 0, 0, 0.5], ["O", "6c", 0, 0, 0.2488]], "relaxed_in": "r²SCAN+U (U = 2.4 eV on Ni)", "before_relaxation": {"source": "a calculated one from the Alexandria database", "space_group": "R-3m", "cell": {"a": 3.024, "c": 14.819}, "sites": [["Zn", "3a", 0, 0, 0], ["Ni", "3b", 0, 0, 0.5], ["O", "6c", 0, 0, 0.2481]]}}, "notes_on_the_results": {"notes": ["Through its 6 O, Zn shares edges with 6 Zn and 6 Ni, and corners with 6 Ni. Through its 6 O, Ni shares edges with 6 Zn and 6 Ni, and corners with 6 Zn.", "Learned potentials relaxed some other structures of this formula and put them higher, and DFT didn't calculate them. The nearest are in space groups P-1 and C2/m, and are estimated to lie about 150 and 165 meV per atom higher.", "Occupations of the d shells' natural orbitals, out of 1 for each spin, with U = 2.4 eV on Ni: Ni, majority 1.00 × 5 and minority 1.00 × 3, 0.15 × 2."]}, "run_times": {"relaxation_and_ground_state": ["The learned potential PET-OMat, first guess at the structure, which DFT may not use (4 atoms): 9 s on 4 vCPUs (AMD EPYC).", "r²SCAN+U single point, 12 runs: from 4 s (4 atoms, 256 k-points, spin-polarised) to 11 s (16 atoms, 64 k-points, spin-polarised, light settings) on 4 vCPUs (AMD EPYC), summing to 82 s.", "r²SCAN+U relaxation (4 atoms, 256 k-points, spin-polarised, 5 steps): 6 s on 4 vCPUs (AMD EPYC).", "r²SCAN+U single point with band energies, 2 runs (8 atoms, 675 k-points, spin-polarised): 8 s (bands at 6 k-points) and 11 s (bands at 89 k-points) on 4 vCPUs (AMD EPYC).", "Together these used 7.7 vCPU-minutes."]}}